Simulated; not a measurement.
{"formula": "Na3CrF6", "space_group": "P2_1/c", "property": "lattice thermal conductivity", "of": {"temperature_K": 300}, "method": {"name": "the phonons' Boltzmann equation with three-phonon, four-phonon and isotope scattering but none by spins, and wave-like tunnelling between branches, on forces from r²SCAN+U", "program": "The DFT code, phono3py 4.13 and FourPhonon 1.3, with our own scripts for the force constants", "known_error": "In our tests near 300 K, some in PBEsol, crystals that were too anharmonic for this method or had imaginary modes came out at 0.3 to 4 times the measured value."}, "notes": ["The forces are those of the ferromagnetic state that was calculated, at 0 K. Heat that the spins carry is left out, and so is their scattering of phonons. That scattering would lower the lattice's part, above all where the spins are disordered. In our test at 300 K, MnF₂, MnO and MnTe, and NiO and Fe₂O₃ with a U, came out at 0.7 to 1.4 times their measured conductivities, but Cr₂O₃ at 3.4 times.", "An element's sites are numbered in the order in which the structure lists them.", "Wavevectors q are in the reciprocal axes of the conventional cell.", "The remaining notes are on the crystal's structure and ground state.", "In our tests on five chlorides and bromides, the gap in r²SCAN with a U was up to 1.5 eV too narrow. We have tested no fluoride, whose gap may be several eV too narrow.", "r²SCAN+U can choose the wrong magnetic order, or give one to a crystal that really has none."], "caution": "Some of these results are doubtful; see the notes after them.", "structure": {"cell": {"a": 5.43, "b": 5.697, "c": 9.495, "beta": 124.27}, "sites": [["Na", "2a", 0, 0, 0], ["Na", "4e", 0.2246, 0.0621, 0.7445], ["Cr", "2d", 0.5, 0, 0.5], ["F", "4e", 0.16, 0.1783, 0.4466], ["F", "4e", 0.2591, 0.7216, 0.4272], ["F", "4e", 0.3934, 0.0562, 0.2731]], "relaxed_in": "r²SCAN+U (U = 1 eV on Cr)", "starting_structure": "a measured one from the Crystallography Open Database"}, "values": {"conductivity_W_per_m_K": null}, "ground_state": {"method": "r²SCAN+U", "program": "dft", "energy_above_hull_meV_per_atom": 0, "magnetic_order": "ferromagnetic", "kind_of_order_is_decided_in_this_method": false}, "notes_on_the_results": {"notes": ["The conductivity isn't settled, since at 300 K the calculated widths of its phonons are on average 9.5% of their frequencies, and we trust this perturbation theory only up to 8%. Without four-phonon scattering, whose calculated rates are unsure once they are so high, the mean width would be 5.8%. The fitted force constants give no imaginary phonon.", "The solution itself came to 1.29 W/(m K), as a mean over directions. That and the figures below may be far off, and count as no values. In our tests, crystals that were too anharmonic mostly came out at 0.4 to 0.9 times their measured conductivities, but CuI at 4 times. The force constants were fitted to the forces in 70 randomly displaced supercells, with Born charges found by perturbation theory with PBEsol+U, on the crystal as relaxed in that, with a U of 2.8 eV on Cr.", "By direction, the solution came to 1.22 W/(m K) along a, 1.33 along b and 1.27 along c, and its principal values are 1.22, 1.31 and 1.33. The lowest lies 6° from a.", "The heat capacity is 2.92 MJ/(m³ K). In displacements as large as classical thermal motion's, the cubic forces are 21% of the harmonic ones. The strongest bonds set that figure, which says little of a loosely held atom. Over all the modes, most of which carry little heat, the phonons' widths are on average 9.5% of their frequencies, and would be 5.8% without four-phonon scattering. Four-phonon collisions make 28% of the scattering of those that carry the heat.", "Half of the heat is carried by phonons below 48 cm⁻¹, and nine tenths below 264, in a spectrum that reaches 612 and whose widest gap runs from 354 to 439. Half is carried by free paths of over 6.0 nm, in modes that hold 0.48% of the heat capacity. Half is carried by phonons that are faster than 2.6 km/s, and half by those that live longer than 2.0 ps. These medians follow whichever modes still carry the heat, so more scattering can raise them.", "By frequency, in steps of 100 cm⁻¹ from zero, the shares of the heat are 70, 13, 8, 2, 1 and 5%. By branch, counted from the lowest at each wavevector, the first 6 carry 24, 23, 16, 2, 1 and 2%, and the other 54 together 31%.", "These are the 8 modes with the largest shares of the heat on this mesh of 315 wavevectors, each with its number of equivalent wavevectors, its frequency, speed and lifetime, and their joint share: branch 3 at q = (1/9, 0, −1/5), ×2, 39 cm⁻¹, 4.9 km/s, 6.2 ps, 4.0%; branch 3 at q = (0, 1/7, 0), ×2, 48 cm⁻¹, 5.4 km/s, 3.7 ps, 3.5%; branch 1 at q = (0, 1/7, 0), ×2, 24 cm⁻¹, 2.8 km/s, 13 ps, 3.3%; branch 1 at q = (1/9, 0, −1/5), ×2, 22 cm⁻¹, 3.0 km/s, 12 ps, 2.9%; branch 3 at q = (0, 0, 1/5), ×2, 45 cm⁻¹, 5.1 km/s, 3.8 ps, 2.8%; branch 2 at q = (1/9, 0, 0), ×2, 26 cm⁻¹, 3.1 km/s, 10 ps, 2.7%; branch 2 at q = (1/9, 1/7, −1/5), ×4, 33 cm⁻¹, 2.8 km/s, 6.7 ps, 2.5%; branch 2 at q = (0, 1/7, 1/5), ×4, 39 cm⁻¹, 3.0 km/s, 5.2 ps, 2.5%. The modes nearest Γ also stand for the longer waves that the mesh misses, so their shares, and those of the lowest frequencies, depend on the mesh. The four-phonon rates are sampled at random, so the lifetime and share of a mode that is scattered mostly that way can be far off.", "It would be 29% higher without four-phonon scattering, the same with one isotope of each element, and the same by relaxation times, which treat every collision as resisting the flow. Tunnelling between modes gives 47% of it, or 0.61 W/(m K), which is left out of the shares of the heat above. Our own correction for the longest sound waves, which phono3py's mesh samples poorly, gives 10% of the conductivity. In grains of 100 nm, whose walls scatter every phonon, it is 1.21 W/(m K), or 94% as much. That includes 0.61 W/(m K) of tunnelling, which was calculated again with the walls' scattering added to the modes' widths. Of the heat in those grains, tunnelling aside, half is carried below 56 cm⁻¹ and nine tenths below 286, and the lowest three branches carry 59%. With tunnelling, the conductivity within such a grain is 1.15 W/(m K) along a, 1.26 along b and 1.19 along c. Tunnelling isn't calculated again for the mean values without four-phonon scattering and with one isotope of each element, but is held at 0.61 W/(m K).", "By the fitted force constants, the lowest optical mode at Γ is 76 cm⁻¹, with 55% of its kinetic energy on F (30% on F1 and 16% on F2), 24% on Cr and 21% on Na (18% on Na2); and the lowest mode of the waves that double the cell, at q = (1/2, 0, 0), is 40 cm⁻¹, with 74% of its kinetic energy on F (47% on F1 and 14% on F2) and 26% on Na (21% on Na2). A mode can be low because its atoms are heavy, so these shares needn't show which atom is held most loosely.", "At 300 K its phonons are strongly damped. Heat then also shifts their frequencies, which is left out, and can change the value by a third or more.", "A separate calculation of its harmonic spectrum, by frozen waves, found no imaginary mode at its own wavevectors.", "The remaining notes are on the crystal's structure and ground state.", "The magnetic order is undecided, since the lowest states are too close to rank with confidence.", "The gap depends on the order: in r²SCAN+U and on the same k-points, another state, with opposed spins and no net moment, has a gap that is 0.07 eV wider."]}, "run_times": {"this_property": ["Drawing of randomly displaced supercells: 2 s on 4 vCPUs (Intel Xeon).", "r²SCAN+U single point, 74 runs (spin-polarised): from 13 s (60 atoms, 6 k-points) to 45 s (100 atoms, 2×2×2 k-mesh) on 16 vCPUs (AMD EPYC), summing to 27 min.", "PBEsol+U single point (20 atoms, 36 k-points, spin-polarised): 14 s on 4 vCPUs (AMD EPYC).", "PBEsol+U single point (20 atoms, 150 k-points, spin-polarised): 12 s on 16 vCPUs (AMD EPYC).", "PBEsol+U relaxation (20 atoms, 36 k-points, spin-polarised, 5 steps): 13 s on 16 vCPUs (AMD EPYC).", "PBEsol+U single point with band energies, 2 runs (20 atoms, 150 k-points, spin-polarised): 13 s (bands at 12 k-points) and 20 s (bands at 96 k-points) on 16 vCPUs (AMD EPYC).", "PBEsol+U DFPT permittivity and Born charges with their ground state (20 atoms, 36 k-points, further k-points of its own for the field's response, spin-polarised): 32 s on 16 vCPUs (AMD EPYC).", "phono3py and FourPhonon, phonon Boltzmann transport with three-phonon scattering and randomly sampled four-phonon processes, after a fit of force constants to given forces (20 atoms, 315 three-phonon q-points): 6.4 min on 16 vCPUs (AMD EPYC).", "Together these used 9.2 vCPU-hours."]}}